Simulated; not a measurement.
{"formula": "NaIn2PaTe4", "space_group": "P2/m", "property": "plasma frequency and Fermi velocity", "method": {"name": "r²SCAN+rVV10", "program": "The DFT code and BoltzTraP2 26.3.1", "known_error": "In our tests on 28 metals, its plasma frequencies missed the measured ones by 13% in the median and were mostly too high, most of all in the magnets Fe and FeSn, at 1.7 and 2.6 times the measured."}, "notes": ["BoltzTraP2 interpolated the bands from 306 irreducible k-points. The sums over the Fermi surface are at 300 K, without spin–orbit coupling. The plasma frequency is Drude's, unscreened. All electrons are taken to have one mean free path λ, which isn't calculated. Correlations that make electrons heavier are left out.", "In reality an actinide's 5f bands are much changed by spin–orbit coupling and by correlation, which are left out, so these figures are only a rough guide wherever those bands reach the Fermi level.", "These are the figures of the magnetic order that is given, and can change much with that order.", "The remaining notes are on the crystal's structure and ground state.", "Few compounds of Pa have been made, so a missing competing phase is likelier than usual.", "A partly filled 5f shell has several states in r²SCAN, and a calculation can end in one that is up to 0.1 eV per atom above the lowest, with another gap and another ranking of the magnetic orders. In our tests, r²SCAN's volumes for metals with moments on uranium, plutonium or americium ran from 6% too small to 15% too large.", "The ground state's moments on protactinium are the spins alone, without the orbital moments that spin–orbit coupling brings. The real moments on protactinium, and their order, may be quite different, and in many such metals they vanish.", "DFT can miss strong correlation in the 5f bands of protactinium, so the real states at the Fermi level may be quite different.", "r²SCAN+rVV10 can give a metal moments that are too large, or that the real one lacks, and can choose the wrong order."], "caution": "Some of these results are doubtful; see the notes after them.", "values": {"plasma_frequency_eV": 1.62, "rms_fermi_velocity_1e5_m_per_s": 2.8, "resistivity_times_mean_free_path_1e-16_ohm_m2": 57.9, "lowest_plasma_frequency_eV": 0.31, "highest_plasma_frequency_eV": 2.14, "resistivity_times_mean_free_path_along_best_axis_1e-16_ohm_m2": 33.6, "resistivity_times_mean_free_path_along_worst_axis_1e-16_ohm_m2": null}, "structure": {"cell": {"a": 7.823, "b": 4.311, "c": 8.078, "beta": 107}, "sites": [["Na", "1a", 0, 0, 0], ["In", "1f", 0, 0.5, 0.5], ["In", "1g", 0.5, 0, 0.5], ["Pa", "1e", 0.5, 0.5, 0], ["Te", "2m", 0.2689, 0, 0.7658], ["Te", "2n", 0.2721, 0.5, 0.2465]], "relaxed_in": "r²SCAN+rVV10", "starting_structure": "a calculated one from the Alexandria database"}, "ground_state": {"method": "r²SCAN+rVV10", "program": "dft", "energy_above_hull_meV_per_atom": 90, "magnetic_order": "antiferromagnetic", "kind_of_order_is_decided_in_this_method": false}, "notes_on_the_results": {"notes": ["The plasma frequency is 2.14 eV along b, 1.80 along c and 0.31 normal to the bc plane, with a root mean square of 1.62. On their own k-mesh, these sums have 0.42 states per eV and atom at the Fermi level.", "The resistivity times λ is 33.6 × 10⁻¹⁶ Ω m² along b, 47.2 along c and 1100 normal to the bc plane, with a harmonic mean of 57.9. A product of over 999 isn't given as a value, since it is only rough, and the k-mesh's noise can make it far too low.", "The remaining notes are on the crystal's structure and ground state.", "The magnetic order is undecided, since the lowest states are too close to rank with confidence."]}, "run_times": {"this_property": ["r²SCAN+rVV10 single point with band energies, 5 runs (16 atoms, 168 k-points, spin-polarised): from 34 s (bands at 46 k-points) to 3.6 min (bands at 320 k-points) on 16 vCPUs (Intel Xeon), summing to 11 min.", "BoltzTraP2, band interpolation and Boltzmann transport, 3 runs (16 atoms, 8 bands): from 2 s (46 irreducible k-points) to 3 s (306 irreducible k-points) on 4 vCPUs (AMD EPYC), summing to 7 s.", "Together these used 3.1 vCPU-hours."]}}